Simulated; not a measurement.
{"material": "amorphous Ge₄₅Sb₁₆Te₃₉", "family": "selector and phase-change alloys", "design": {"base": "Ge", "second": "Sb", "second_percent": 16, "third": "Te", "third_percent": 39, "fourth": null, "fourth_percent": 0}, "nominal_atomic_percent": {"Ge": 45.0, "Sb": 16.0, "Te": 39.0}, "method": "One cell of this glass, which learned potentials quenched from the melt and DFT then relaxed. One cell's values scatter about the glass's. The melts were cooled under a load, which was chosen to bring six trial glasses near their measured densities. So fast a quench leaves more disorder than a real glass has, and the composition may really crystallise or unmix. VASP then calculated the cells in r²SCAN+rVV10 at one k-point, without spin. A cell counts as relaxed if no force is over 0.15 eV/Å. A learned potential proposes how the ions follow a strain or a field, and directions in which it slides are pinned. That can leave one cell's modulus a fifth too high. The moduli are Voigt's averages, an upper bound. Neighbours are counted within 0.4 Å of the sum of their covalent radii but not across four-membered rings, and their means are over the atoms. The mean bond length averages each kind of bond's median. The formation energy is from the elements' crystals and molecules, whose runs had their own cutoff and k-meshes, with no correction. The electrons' responses are plain r²SCAN's. The spectrum is of independent electrons on a finer mesh, with the empty bands raised by HSE06's shift. Tauc's line is fitted where α is 100,000 to 400,000 per cm. The index is at 1550 nm, from that spectrum alone. The index leaves out the defects' absorption, below the Tauc gap or under 0.25 eV in r²SCAN. A nearly gapless cell's index can be a fifth from the others'.", "check_against_measurements": {"summary": "Against measurements on chalcogenide films and glasses, this method's mean error, and its root-mean-square error in a change, were: density 3% low and 4% (32 cases, and 1 with no value); Young's modulus 14% low and 20% (32 cases); index 7% high and 11% (18 cases); dielectric constant κ 4% high and 24% (8 cases, and 2 with no value); Tauc gap 22% low and 29% (27 cases). Over amorphous materials of all sorts, they were 1% high and 2% for 50 bond lengths, and 1% high and 13% for 53 coordination numbers. Between like materials the Tauc gap did no better than predicting no change. There were too few cases to judge dielectric constant κ. No formation energy or thermal conductivity was compared.", "properties": {"density": {"bar": "met", "least_change_taken_as_resolved": "10%"}, "Young's modulus": {"bar": "missed, with an error in a change of 20%, against a bar of 13% and 44% for predicting no change", "least_change_taken_as_resolved": "22%"}, "refractive index": {"bar": "missed, with an error in a change of 11%, against a bar of 3.5% and 22% for predicting no change", "least_change_taken_as_resolved": "13%"}, "mean bond length": {"bar": "missed, with an error in a change of 2.7% among films, against a bar of 2% and 22% for predicting no change", "least_change_taken_as_resolved": "4%"}, "mean coordination number": {"bar": "missed, with an error in a change of 13% (15% among films), against a bar of 10% and 69% for predicting no change", "least_change_taken_as_resolved": "17%"}}, "failed": {"Tauc gap, between like materials": "an error in a change of 29%, against a bar of 9% and 24% for predicting no change"}}, "atoms_in_the_cell": {"Ge": 45, "Sb": 16, "Te": 39}, "density_g_per_cm3": 5.69, "youngs_modulus_gpa": 33.622, "mean_coordination": 3.12, "mean_bond_length_angstrom": 2.691, "formation_energy_ev_per_atom": 0.078, "bulk_modulus_gpa": 26.46, "shear_modulus_gpa": 13.05, "failures": [], "structure_from_the_learned_potential": {"cubic_cell_side_angstrom": 14.353, "positions_angstrom": {"Ge": [[11.073, 2.247, 8.628], [9.632, 6.227, 8.102], [5.097, 0.575, 9.349], [4.705, 8.909, 0.043], [2.487, 7.779, 8.283], [1.033, 10.045, 5.806], [9.91, 7.276, 3.476], [6.324, 0.57, 13.956], [11.328, 9.711, 6.588], [7.622, 0.214, 5.731], [13.559, 0.022, 12.502], [5.461, 5.711, 9.949], [9.451, 8.733, 5.422], [10.764, 12.19, 6.903], [9.175, 0.706, 9.119], [4.437, 11.597, 12.37], [1.907, 5.782, 13.962], [2.831, 11.145, 9.05], [10.591, 11.711, 3.071], [13.057, 4.132, 11.94], [5.814, 8.2, 10.094], [13.217, 1.047, 8.052], [7.792, 8.805, 11.504], [7.944, 7.767, 7.024], [1.132, 0.851, 9.285], [13.455, 0.527, 5.613], [11.941, 13.04, 11.099], [1.432, 6.06, 9.862], [9.964, 1.973, 12.272], [11.514, 13.406, 4.829], [11.004, 3.6, 10.685], [12.286, 6.625, 2.722], [9.331, 1.507, 2.011], [13.414, 5.985, 6.853], [1.531, 13.096, 3.461], [7.265, 4.029, 10.39], [0.601, 13.208, 14.17], [2.836, 14.297, 0.314], [6.492, 9.492, 8.09], [12.954, 10.363, 1.127], [12.805, 3.657, 0.003], [9.322, 5.395, 10.403], [7.073, 2.03, 8.873], [6.9, 11.927, 8.82], [8.641, 13.231, 7.591]], "Sb": [[6.177, 6.708, 5.32], [5.059, 10.821, 3.971], [9.675, 7.153, 12.411], [6.389, 13.849, 3.407], [3.267, 2.46, 8.726], [8.147, 6.05, 0.243], [14.107, 2.693, 4.064], [9.381, 13.816, 11.485], [2.092, 3.954, 5.429], [6.164, 13.328, 11.163], [12.084, 10.479, 11.708], [5.851, 8.451, 2.508], [6.685, 2.696, 6.297], [9.89, 3.846, 6.785], [12.05, 4.644, 5.015], [3.175, 7.264, 3.291]], "Te": [[3.321, 4.725, 11.146], [14.222, 6.523, 12.061], [13.664, 13.486, 2.101], [9.409, 10.314, 10.049], [2.876, 0.849, 2.766], [0.015, 4.223, 8.537], [1.142, 7.644, 1.419], [4.009, 1.737, 13.218], [5.476, 6.433, 13.692], [0.843, 3.615, 0.906], [4.391, 9.375, 6.439], [7.614, 3.159, 12.912], [8.285, 5.251, 3.967], [11.912, 7.662, 8.363], [10.935, 4.537, 1.557], [4.697, 5.322, 7.482], [0.516, 10.704, 13.459], [6.63, 2.063, 2.169], [3.5, 9.067, 10.94], [0.536, 9.718, 8.573], [8.505, 11.028, 4.745], [9.948, 1.216, 4.697], [10.966, 11.576, 14.016], [0.588, 2.163, 11.632], [2.382, 10.709, 2.859], [3.73, 4.532, 3.176], [12.13, 7.917, 0.312], [11.766, 1.207, 14.205], [12.97, 9.835, 4.589], [1.8, 13.066, 10.789], [8.653, 13.197, 1.728], [8.742, 8.63, 1.503], [12.77, 12.847, 8.588], [3.814, 1.63, 5.983], [1.109, 13.198, 6.017], [5.013, 13.196, 7.346], [6.809, 10.407, 13.334], [4.827, 12.639, 0.583], [1.203, 7.135, 5.769]]}}, "structure_relaxed_by_dft": {"cubic_cell_side_angstrom": 14.381, "positions_angstrom": {"Ge": [[11.054, 2.172, 8.679], [9.604, 6.238, 8.115], [5.116, 0.716, 9.361], [4.717, 8.911, 0.022], [2.436, 7.73, 8.13], [0.964, 10.103, 5.8], [9.907, 7.301, 3.528], [6.31, 0.654, 13.876], [11.315, 9.744, 6.561], [7.909, 0.331, 5.716], [13.637, 14.267, 12.467], [5.511, 5.78, 9.905], [9.402, 8.732, 5.48], [10.864, 12.227, 6.918], [9.196, 0.6, 9.15], [4.6, 11.708, 12.418], [1.911, 5.913, 13.962], [2.893, 11.173, 8.957], [10.55, 11.645, 3.083], [13.067, 4.092, 11.933], [5.842, 8.279, 10.006], [13.193, 0.98, 8.078], [7.784, 8.837, 11.473], [7.887, 7.729, 7.061], [1.124, 0.935, 9.301], [13.512, 0.518, 5.647], [11.921, 13.006, 11.117], [1.453, 6.014, 9.798], [9.899, 1.931, 12.326], [11.693, 13.346, 4.78], [10.991, 3.523, 10.732], [12.254, 6.592, 2.679], [9.37, 1.483, 1.977], [13.308, 6.131, 6.924], [1.48, 13.08, 3.515], [7.283, 4.065, 10.448], [0.644, 13.143, 14.207], [2.869, 14.284, 0.344], [6.515, 9.596, 7.997], [13.18, 10.147, 1.034], [12.832, 3.615, 14.365], [9.367, 5.366, 10.42], [7.177, 2.065, 8.966], [6.987, 11.944, 8.981], [8.663, 13.176, 7.557]], "Sb": [[6.177, 6.722, 5.252], [4.984, 10.872, 3.98], [9.713, 7.218, 12.334], [6.399, 14.088, 3.526], [3.237, 2.534, 8.612], [8.241, 6.131, 0.249], [14.052, 2.691, 4.058], [9.323, 13.788, 11.542], [1.988, 3.882, 5.483], [6.184, 13.65, 11.318], [12.092, 10.412, 11.752], [5.751, 8.448, 2.555], [7.129, 2.852, 6.429], [9.983, 3.863, 6.805], [12.123, 4.746, 4.94], [3.114, 7.3, 3.383]], "Te": [[3.408, 4.787, 11.127], [14.259, 6.476, 12.019], [13.667, 13.359, 2.092], [9.457, 10.409, 10.15], [2.835, 0.802, 2.805], [14.22, 4.279, 8.519], [1.004, 7.583, 1.542], [3.986, 1.922, 13.512], [5.528, 6.448, 13.742], [0.874, 3.665, 0.827], [4.239, 9.517, 6.514], [7.565, 3.19, 12.984], [8.221, 5.284, 3.878], [11.812, 7.819, 8.492], [10.92, 4.46, 1.537], [4.734, 5.354, 7.438], [0.595, 10.637, 13.371], [6.786, 2.263, 2.41], [3.544, 9.141, 10.889], [0.543, 9.727, 8.554], [8.438, 11.016, 4.717], [10.224, 1.203, 4.638], [11.094, 11.502, 14.145], [0.577, 2.117, 11.699], [2.341, 10.707, 2.863], [3.638, 4.54, 3.232], [12.249, 7.743, 0.173], [11.792, 1.158, 14.162], [12.931, 9.772, 4.519], [1.783, 13.194, 10.769], [8.584, 13.214, 1.815], [8.731, 8.686, 1.598], [12.873, 12.79, 8.636], [3.717, 1.628, 5.943], [1.085, 13.095, 6.088], [5.035, 13.229, 7.506], [6.875, 10.411, 13.375], [4.883, 12.678, 0.649], [1.086, 7.125, 5.723]]}}, "run_times": ["melt and quench on a learned NEP in LAMMPS, and an anneal on PET-MAD-S 1.6, 6 runs (100 atoms): 759 to 1,251 s each on 4 vCPUs (AMD EPYC, Intel Xeon).", "r²SCAN+rVV10 relaxation in VASP, 6 runs (100 atoms): 444 to 1,188 s each on 16 vCPUs (AMD EPYC, Intel Xeon).", "r²SCAN response to a field in VASP, with no result: 141 s on 16 vCPUs (AMD EPYC).", "r²SCAN+rVV10 elastic constants in VASP, 6 runs (100 atoms): 819 to 1,759 s each on 16 vCPUs (AMD EPYC, Intel Xeon).", "HSE06 levels in VASP, 4 runs (100 atoms): 229 to 374 s each on 16 vCPUs (AMD EPYC).", "r²SCAN optical spectrum in VASP, 4 runs (100 atoms): 385 to 942 s each on 16 vCPUs (AMD EPYC, Intel Xeon).", "r²SCAN response to a field in VASP, 3 runs (100 atoms): 2,440 to 5,066 s each on 16 vCPUs (AMD EPYC, Intel Xeon).", "r²SCAN+rVV10 force constants in VASP, 3 runs (100 atoms): 629 to 816 s each on 16 vCPUs (AMD EPYC, Intel Xeon)."]}